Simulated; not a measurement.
{"formula": "WC", "space_group": "P-6m2", "property": "relaxed structure and ground state", "method": {"name": "LDA", "program": "dft", "in_general": "The crystal is relaxed with density functional theory in a plane-wave PAW code, using LDA, the local density approximation, with spin. DFT starts from a learned potential's guess (PET-MAD or PET-OMat) where that lies near the starting structure, and from the starting structure too where the guess goes far. A few collinear magnetic orders are tried wherever a moment survives, and the relaxation keeps the starting symmetry unless such an order lowers it. All this is at 0 K, for perfectly ordered crystals, without zero-point energy, spin–orbit coupling, a Hubbard U or long-range dispersion forces.", "caveats": ["Its PAW files were made for PBE, and in tests two programs' LDA formation energies typically differed by 0.01 eV per atom, and by 0.02 in oxides."]}, "structure": {"cell": {"a": 2.884, "c": 2.812}, "sites": [["W", "1a", 0, 0, 0], ["C", "1d", "1/3", "2/3", 0.5]], "relaxed_in": "LDA", "starting_structure": "a measured one from the Crystallography Open Database", "before_relaxation": {"space_group": "P-6m2", "cell": {"a": 2.906, "c": 2.838}, "sites": [["W", "1a", 0, 0, 0], ["C", "1d", "1/3", "2/3", 0.5]]}}, "values": {"volume_Å3_per_atom": 10.13, "density_g_per_cm3": 16.06, "formation_energy_eV_per_atom": -0.254, "band_gap_eV": 0.0, "magnetic_order": "none"}, "measured": ["Measured at 300 K: a = 2.906 Å and c = 2.838 Å (Litasov et al., Journal of Applied Physics, 2010; COD 1501516). The relaxed volume is 2.4% smaller."], "notes_on_the_results": {"notes": ["Relaxed WC: space group P-6m2, 2 atoms in the primitive cell, 10.13 Å³ per atom, 16.06 g/cm³", "Neighbours: W has 6 C at 2.18 Å and 8 W (2 at 2.81 and 6 at 2.88 Å) [WC₆ trigonal prism]. C has 6 W at 2.18 Å.", "Formation energy: −0.254 eV per atom, from bcc W (space group Im-3m) and graphite (space group P6_3/mmc).", "Magnetism: no moments. No lower state came from starting with parallel spins.", "Band gap (LDA): none, so it is a metal. Its electrons could fill whole bands, but these overlap the next by at least 1.31 eV. The density of states at the Fermi level, averaged over about 0.1 eV, is 0.15 per eV per atom."]}, "run_times": {"this_calculation": ["LDA single point, 4 runs (2 atoms): from 2 s (8×8×8 k-mesh, spin-polarised) to 6 s (15×15×15 k-mesh, spin-polarised, light settings) on 4 vCPUs (Intel Xeon), summing to 14 s.", "LDA relaxation, 2 runs (2 atoms): 32 s (5,202 k-points, 5 steps) and 54 s (12,696 k-points, 4 steps) on 4 vCPUs (Intel Xeon).", "LDA single point with band energies (2 atoms, 14×14×14 k-mesh, bands at 696 k-points): 11 s on 4 vCPUs (Intel Xeon).", "Together these used 7.4 vCPU-minutes."]}}